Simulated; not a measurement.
{"title": "A matched pair for the selective deposition of SiO₂: SiH₂(NEt₂)₂, with no inhibitor, on Cu(111) and on SiO₂", "precursor": "SiH₂(NEt₂)₂ [bis(diethylamino)silane]", "series": ["Selective deposition: SiH₂(NEt₂)₂ [bis(diethylamino)silane], with no inhibitor, on two surfaces. The first is each member in turn, and the second is amorphous SiO₂ with 4.1 OH per nm²", "Selective deposition: each precursor, with no inhibitor, on two surfaces. The first is bare Cu(111), and the second is amorphous SiO₂ with 4.1 OH per nm²"], "method": "Plane-wave PAW DFT, on periodic slabs. Learned potentials quenched any glass and proposed the poses and paths, and r²SCAN+rVV10 refined the lowest, so it gives the structures, bond lengths and charges. The other functionals' energies are single points on those structures, with hybrids only where the slab has a gap. A lower pose or path may exist, and only a few sorts of first reaction were searched.", "known_errors": "Such calculations failed our test of whether they predict a measured selectivity. A kinetic rule, which we fixed beforehand, turned their energies into a call of growth on one surface, on the other, or with no selectivity. It was right for 22 of 50 published cases (44%), where always saying “no selectivity” is right for 25. Of the 25 selective cases it got 6 and had 3 backwards, and it called 9 of the other 25 selective. Where all the functionals agreed it was right for 19 of 38. On 24 further cases it got 11, as does that same guess. This tests the slabs, the energies and that rule together, and says nothing of any one energy's accuracy. The simpler comparisons of rates that are given here weren't tested themselves, and neither they nor the methods' agreement should be read as a forecast of whether or where a film grows. Each surface is one small, ideal patch, which is taken to stay as it is. A rate is that of the most reactive site that was found, however scarce, so a face with few such sites can seem as reactive as one with many. Steps, grain boundaries, dirt, later reactions, the precursor's decomposition in the gas and the growth of nuclei are left out, so a ratio of first steps' rates isn't a film's selectivity. This method's transition states missed our check against measurements: r²SCAN+rVV10 put 18 of 19, mostly of small molecules on silicon and metals, lower against the gas than experiments do, and was off by 0.38 eV on average (76% of their mean size, or 3.7 decades in a rate at 250 °C), and rev-vdW-DF2 by 0.30 eV (59%). A second check judged r²SCAN+rVV10's mean errors by pass marks that we fixed beforehand. Its measurements are mostly of small molecules, and its desorptions mostly of weakly bound ones, near 200 K. The 55 free-energy barriers to desorption from metals were 22% off, mostly too high, which passes, but is no better than guessing one value for all (rev-vdW-DF2 was 30% off, mostly too low, and misses). Without Au and Ag r²SCAN+rVV10's error is 32%, which would miss. The 31 on bare oxides and graphite were 18% off, which passes (rev-vdW-DF2 was 29% off, and misses). The 20 prefactors of desorption were 1.5 decades off, mostly too high, which only just passes, but is no better than guessing one value for all. The 16 free-energy barriers to a first reaction on metals were 26% off, mostly too low, which misses (rev-vdW-DF2 was 26% off, mostly too low, and misses). The 14 free-energy barriers to a layer's decomposition on metals were 51% off, mostly too high, which misses, and is no better than guessing one value for all (rev-vdW-DF2 was 50% off, and misses). The worst was four times too high, in a perfect layer that left its fragments no free site, and 3 more layers gave no value. The 10 chances that a precursor reacts at a collision were 4.2 decades off, too high in 8, which misses, and is no better than guessing one value for all (rev-vdW-DF2 was 4.0 decades off, too high in 8, and misses). About half of those references are our estimates from the dose that saturates a face, whereas the calculation is for its best site. The 12 chances that H₂ or CH₄ reacts at a collision with a metal were 1.6 decades off, too high in 12, which passes (rev-vdW-DF2 was 1.0 decades off, too high in 10, and passes). The 43 full layers' densities were 27% off, which misses. On metals the outcome was right for 42 of 43 molecules that react on heating, and 18 of 27 that leave whole, which misses. Another 5 of its slowest cases hadn't ended. No rate was checked for a precursor of Mo, Ru or Hf, on a native oxide, or for any precursor on a layer. The SiO₂ slab isn't in its lowest form. The values here count from the slab as it was prepared, unless they say otherwise.", "definitions": "Energies are electronic ones, in eV, with no zero-point term. A binding energy, a top and a reaction energy count from the surface and the molecule apart, and are negative where they lie lower. A reaction's top is its highest saddle, or what stands in for one, and its products may lie higher still. Its barrier is that top above the whole molecule's bound state, as it's given. No barrier was searched between that state and the gas or a path's start, so the desorption barrier is taken as the binding's size. A reaction's values are those of the site where its path was followed, and its product may lie lower at another. A table of the fastest reaction's rates takes each method's own fastest at each temperature. A star marks what is bound to the surface, and ·H a molecule or ligand that has taken up a hydrogen.", "rates": {"about": "Rates are by transition-state theory, from each named method's energies on r²SCAN+rVV10's structures, with a value for each temperature. The spread is the range of the methods' logarithms. rev-vdW-DF2 and optB88-vdW are close kin, so their agreement shows little. Gases are ideal, with their translation, rigid rotation, symmetry number and spin. Calculated vibrations are r²SCAN+rVV10's harmonic ones, of the whole molecule and of the surface's light atoms that it engages. A small imaginary one counts as real, and any under 50 cm⁻¹ is raised to that. Estimated vibrations come from a rule of ours, which turns a gas's rigid motions into soft vibrations and is fitted to calculated ones, so their prefactors are only typical ones. On 919 calculated states, most of them outside that fit, it misses the free energy's thermal part by 12% on average (about 13-fold in a rate at 280 °C), and by far more with bulky ligands, so it's shifted to match a like calculated state where there is one. Every site is taken to cover 0.2 nm², to match the calculated one, to ignore its neighbours and to trap each molecule that strikes it while it's empty. Desorption follows from that by detailed balance. “At once” marks a constant over kT/h, about 10¹³ s⁻¹, where this theory fails and no spread is given. A reaction's rate is how fast an unreacted site is converted for good, if that were its only reaction. A product can fall back until its by-product leaves, or until a further step uses it up, which is assumed to take a second. Only the time that a site spends unreacted is counted, so a rate can exceed that step's. An H atom that splits off an arriving molecule on a metal is assumed not to return. The rate includes the wait for a molecule, so it can't exceed the collisions, and methods that all reach that limit may still differ on the barrier. Tunnelling, other conformers and a weakly bound molecule's free gliding are left out, so the spread isn't the whole error. These are single steps on an ideal face, and not rates of growth.", "celsius": [150, 250, 350], "pressures_Pa": {"precursor": 10}}, "surfaces": {"Cu(111)": {"is": "bare Cu(111)", "work_function_eV": {"r²SCAN+rVV10": 4.94}}, "SiO₂": {"is": "amorphous SiO₂ with 4.1 OH per nm²", "note": "This is one patch of 1.5 nm² of one glass, whose sites differ from each other and from other patches'. It has strained small rings, and hollows about 5 Å deep.", "its_form_here": "These are the values of another form of the surface, 0.02 eV below the prepared one in r²SCAN+rVV10, to which it relaxed once a molecule was taken off.", "slab's_band_edges_from_the_vacuum_eV": {"r²SCAN+rVV10": {"highest_filled": -7.94, "lowest_empty": -1.73}, "HSE06-D3(BJ)": {"highest_filled": -8.88, "lowest_empty": -1.54}}}}, "precursor_on_the_clean_surfaces": {"Cu(111)": {"cell": "1.48 nm², 108 atoms before the gas, 3×3 k-points and 510 eV", "whole_molecule": {"held_by": "2 bonds between its Si and the face's Cu, 2 bonds between its H and the face's Cu and 1 bond between its N and the face's Cu", "shortest_distances_Å": {"its Si to the face's Cu": 2.33, "its H to the face's Cu": 1.62, "its N to the face's Cu": 2.26}, "its_most_stretched_bond": "Si–H, by 11%", "bader_charge_of_the_bound_molecule_e": -0.02, "binding_energy_eV": {"r²SCAN+rVV10": -1.79, "rev-vdW-DF2": -1.2, "optB88-vdW": -1.2, "spread": "0.59 eV (33%)"}, "vibrations": "calculated", "desorption": {"log10_prefactor_per_second_at_250_C": 20.0, "log10_rate_constant_per_second": {"r²SCAN+rVV10": [-1.1, 3.0, 5.7], "rev-vdW-DF2": [6.0, 8.7, 10.5], "optB88-vdW": [6.0, 8.7, 10.5], "spread": [7.1, 5.7, 4.8]}}}, "fastest_reaction_by_r²SCAN+rVV10_at_250_C": {"equation": "SiH₂(NEt₂)₂ → SiH(NEt₂)₂* + H*", "doubts": ["Some of these results are doubtful; see the notes after them."], "sort": "scission of its Si–H bond", "lengths_at_its_top_Å": {"Si–H, parting": 1.99}, "bader_charge_of_the_gas's_atoms_at_its_end_e": -0.23, "barrier_eV": {"r²SCAN+rVV10": 0.08, "rev-vdW-DF2": 0.09, "optB88-vdW": 0.11, "spread": "0.03 eV"}, "top_eV": {"r²SCAN+rVV10": -1.71, "rev-vdW-DF2": -1.1, "optB88-vdW": -1.08, "spread": "0.63 eV (37%)"}, "reaction_energy_eV": {"r²SCAN+rVV10": -2.11, "rev-vdW-DF2": -1.47, "optB88-vdW": -1.47, "spread": "0.64 eV (30%)"}, "vibrations": "calculated", "log10_prefactor_per_second_at_250_C": 13.4, "notes_on_the_results": {"doubts": ["By r²SCAN+rVV10 at 250 °C its H could return within a second, so its rate holds only if that H is carried off.", "Its reaction energy is that of a lower form of the product, to which no way was calculated."]}}, "log10_rate_of_the_fastest_reaction_per_site_per_second": {"r²SCAN+rVV10": [4.3, 4.2, 4.2], "rev-vdW-DF2": [4.3, 4.2, 4.2], "optB88-vdW": [4.3, 4.2, 4.2], "spread": [0.0, 0.0, 0.0]}, "other_reactions": [{"equation": "SiH₂(NEt₂)₂ → C₈H₂₁N₂Si* + H*, by C–H scission", "r²SCAN+rVV10": {"top_eV": -0.75, "reaction_energy_eV": -0.99}}]}, "SiO₂": {"cell": "1.45 nm², 101 atoms before the gas, 1×1 k-points and 540 eV", "whole_molecule": {"held_by": "1 hydrogen bond between its N and the face's H", "shortest_distances_Å": {"its N to the face's H": 1.64}, "its_most_stretched_bond": "Si–N, by 3%", "bader_charge_of_the_bound_molecule_e": 0.12, "binding_energy_eV": {"r²SCAN+rVV10": -1.17, "rev-vdW-DF2": -1.11, "optB88-vdW": -1.46, "HSE06-D3(BJ)": -1.25, "ωB97M-V": -1.16, "spread": "0.35 eV (30%)"}, "vibrations": "calculated", "desorption": {"log10_prefactor_per_second_at_250_C": 19.6, "log10_rate_constant_per_second": {"r²SCAN+rVV10": [6.8, 9.2, 10.9], "rev-vdW-DF2": [7.4, 9.7, 11.3], "optB88-vdW": [3.2, 6.4, 8.5], "HSE06-D3(BJ)": [5.7, 8.4, 10.2], "ωB97M-V": [6.8, 9.3, 10.9], "spread": [4.2, 3.3, 2.8]}}}, "fastest_reaction_by_r²SCAN+rVV10_at_250_C": {"equation": "O–H* + SiH₂(NEt₂)₂ → O–SiH₂(NEt₂)* + HNEt₂", "doubts": ["Some of these results are doubtful; see the notes after them."], "sort": "exchange of its NEt₂ with the face's O–H", "lengths_at_its_top_Å": {"O–H, parting": 1.36, "H–N, forming": 1.03, "Si–O, forming": 2.29}, "barrier_eV": {"r²SCAN+rVV10": 0.17, "rev-vdW-DF2": 0.18, "optB88-vdW": 0.25, "HSE06-D3(BJ)": 0.27, "ωB97M-V": 0.19, "spread": "0.10 eV (59%)"}, "top_eV": {"r²SCAN+rVV10": -1.0, "rev-vdW-DF2": -0.94, "optB88-vdW": -1.21, "HSE06-D3(BJ)": -0.98, "ωB97M-V": -0.97, "spread": "0.27 eV (27%)"}, "reaction_energy_with_the_by_product_in_the_gas_eV": {"r²SCAN+rVV10": -0.92, "rev-vdW-DF2": -0.85, "optB88-vdW": -0.97, "HSE06-D3(BJ)": -0.94, "ωB97M-V": -0.92, "spread": "0.12 eV (13%)"}, "the_same_with_the_product_settled_to_a_lower_form_which_the_rates_do_not_use_eV": {"r²SCAN+rVV10": -1.19, "rev-vdW-DF2": -1.11, "optB88-vdW": -1.37, "HSE06-D3(BJ)": -1.25, "ωB97M-V": -1.25, "spread": "0.26 eV (22%)"}, "desorption_barrier_of_the_by_product_eV": {"r²SCAN+rVV10": 0.46, "rev-vdW-DF2": 0.42, "optB88-vdW": 0.7, "HSE06-D3(BJ)": 0.55, "ωB97M-V": 0.56, "spread": "0.28 eV (61%)"}, "vibrations": "calculated", "log10_prefactor_per_second_at_250_C": 11.1, "notes_on_the_results": {"doubts": ["An approximate top stands in for its transition state, so its rate is rough.", "Its top is a saddle that a separate search of ours found, and wasn't converged again here."]}}, "log10_rate_of_the_fastest_reaction_per_site_per_second": {"r²SCAN+rVV10": [4.3, 3.9, 2.8], "rev-vdW-DF2": [4.3, 3.5, 2.3], "optB88-vdW": [4.3, 4.2, 4.0], "HSE06-D3(BJ)": [4.3, 3.8, 2.7], "ωB97M-V": [4.3, 3.7, 2.6], "spread": [0.0, 0.7, 1.7]}, "other_reactions": [{"equation": "O–H* + SiH₂(NEt₂)₂ → O–SiH(NEt₂)₂* + H₂", "r²SCAN+rVV10": {"top_eV": 0.21, "reaction_energy_with_the_by_product_in_the_gas_eV": -1.98}}]}}, "comparison": {"about": "These are calculated steps on ideal slabs, and no forecast of whether or where a film grows, even where the methods agree. A rule that we built on such steps called 22 of 50 published cases of selective deposition rightly (44%), where always saying “no selectivity” gets 25. What follows comes from the same states as the rates above. The precursor's uptake is how often an empty site gains it for at least a second. Where the bound molecule stays that long, every collision is assumed to count, less any that a calculated saddle before that state turns back. Otherwise it's the collisions times the chance of its likeliest reaction that leaves its central atom there. It has a range where a product can fall back or carry that atom off, or where the whole molecule, if it ignored its neighbours, would fill most sites but leaves within a second, as the further step that uses that state up takes a second or no time. Where r²SCAN+rVV10 has a by-product leave within that second, its calculated exit is the further step, and gives no range.", "log10_of_the_precursor's_uptake_on_Cu(111)_over_that_on_SiO₂": {"r²SCAN+rVV10": [0.0, 0.3, 1.4], "rev-vdW-DF2": [0.0, 0.7, 1.9], "optB88-vdW": [0.0, 0.0, 0.2], "spread": [0.0, 0.7, 1.7]}, "at_250_C": "By r²SCAN+rVV10, on Cu(111) the precursor is taken up by reacting (SiH₂(NEt₂)₂ → SiH(NEt₂)₂* + H*), at about 10^4 s⁻¹. On Cu(111) that holds only if the H that it loses doesn't return. On SiO₂ the precursor is taken up by reacting (O–H* + SiH₂(NEt₂)₂ → O–SiH₂(NEt₂)* + HNEt₂), at very roughly 10^4 s⁻¹. On SiO₂ the top is approximate, so the rate is rough. On SiO₂ part of that reaction's way has no calculated top, so the rate may be too high. Its calculated uptake is within tenfold on the two by all 3 methods. It's over 1 s⁻¹ on both by all 3 methods."}, "run_times": {"about": "Measured hours of all the calculations that this pair draws on, most of which other records share. A card is a GPU.", "programs": ["dft", "dft", "PET-MAD-S 1.6.0", "simple-dftd3 1.7"], "r²SCAN+rVV10": {"core_hours": 799.44}, "rev-vdW-DF2": {"core_hours": 80.11}, "optB88-vdW": {"core_hours": 56.18}, "HSE06-D3(BJ)": {"core_hours": 2.39, "card_hours": 0.06}, "ωB97M-V": {"core_hours": 5.04, "card_hours": 0.12}, "searches, and other runs": {"core_hours": 168.06, "card_hours": 0.07}}}